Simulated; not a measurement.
{"formula": "V2O5", "space_group": "Pmmn", "property": "point defect", "of": {"defect": "S on O's site", "site": ["O", "4e", 0.25, 0.1032, 0.4852]}, "method": {"name": "DD-RSH-CAM supercell at one k-point, with the atoms relaxed from where r²SCAN+rVV10 left them after a search in PBEsol, and corrected for its size, with r²SCAN+rVV10's changes of energy in a larger supercell of 224 atoms", "program": "VASP 6.6.1, with our DFT code for the band gap and the permittivities, and pydefect 0.10.1 for the correction", "known_error": "This sort of defect wasn't checked systematically, but donors' levels deeper than 0.1 eV were 0.4 eV from measured ones on average, and anion vacancies' 0.2 eV; those tests had no larger supercell and no relaxation in the hybrid."}, "notes": ["No charge more positive than +4 was calculated, though it may reach one, so a level may be missing. An electron that might trap itself beside it wasn't sought. Only the nearest neighbours are listed, so longer bonds may be left out. An element's sites are numbered in the order in which the structure lists them.", "The remaining notes are on the crystal's structure and ground state.", "A real form can lie above another if it is made at high pressure or temperature. DFT can also misrank two forms, as r²SCAN puts rutile above anatase, and hcp Co above bcc.", "In our tests on thirteen oxides of pentavalent V, the gap in r²SCAN was from 13% narrower than the measured one to 30% wider, and more often wider."], "caution": "Some of these results are doubtful; see the notes after them.", "structure": {"origin_choice": 2, "cell": {"a": 3.535, "b": 11.564, "c": 4.222}, "sites": [["V", "4e", 0.25, 0.1018, 0.1118], ["O", "2a", 0.25, 0.25, 1.0064], ["O", "4e", 0.25, 0.1032, 0.4852], ["O", "4e", 0.25, 0.5687, 0.9962]], "relaxed_in": "r²SCAN+rVV10", "starting_structure": "a calculated one from the Materials Project"}, "values": {"host_band_gap_eV": 4.71, "stable_charges": [4, 1, 0], "further_charges_may_be_stable": true, "transition_levels": [{"charges": "+4/+1", "above_valence_band_eV": 3.07, "below_conduction_band_eV": 1.65}, {"charges": "+1/0", "above_valence_band_eV": 3.3, "below_conduction_band_eV": 1.41}]}, "ground_state": {"method": "r²SCAN+rVV10", "program": "our DFT code", "energy_above_hull_meV_per_atom": 13, "magnetic_order": "none"}, "notes_on_the_results": {"notes": ["Charges from +4 to −2 were calculated, in a supercell of 112 atoms whose images lie 11.0 Å apart. There, at one mean-value k-point, away from Γ, VASP relaxed 105 defect structures with PBEsol, and then, with r²SCAN+rVV10, the best at each charge that the defect held. A relaxation stops, often at its first step in the second functional, once it is predicted to gain under 4 meV more in the first or 8 meV in the second, and that gain is counted. One that runs out of steps may have up to 50 meV left. The size correction (after Kumagai and Oba) uses a static permittivity of 5 to 27 by axis. Each of three sites of O had its own search through the charges. The numbers here are for the site O2, on which the defect costs least in r²SCAN+rVV10, to within 0.1 eV, in mid-gap.", "VASP then relaxed the perfect cell and six of the defect's structures in DD-RSH-CAM, on the same lattice but without dispersion forces. The perfect cell's atoms moved by up to 0.07 Å, which gained 2.27 eV, and the defect's structures were given the same moves beforehand. The valence-band top is the perfect cell's highest level, moved by r²SCAN's step from its k-point to the true top. The gap of 4.71 eV is DD-RSH-CAM's by our DFT code on r²SCAN's structure, plus the 0.23 eV by which relaxing widened it at the cell's k-point. DD-RSH-CAM's share of exact exchange falls from 100% at short range to 19% at long range, which is the inverse of the crystal's electronic permittivity, and is half way between at 0.4 Å. Where a band edge is made of d levels whose shell isn't full, DD-RSH-CAM's gap can be far too wide: by 1 to 3 eV in the monoxides from MnO to NiO (Liu et al., 2020, J. Phys.: Condens. Matter 32, 015502). In our tests it is 0.7 eV too wide in TiO₂, whose shell is empty, and in LiCoO₂, whose cobalt has no moment, it is 6.5 eV where HSE06 gives 4.2.", "With r²SCAN+rVV10, VASP also relaxed the states that are stable or nearly so in a larger supercell, of 224 atoms whose images lie 14.3 Å apart, and corrected them likewise. That changed their energies by +0.46 eV at +4, +0.21 eV at +3, +0.07 eV at +2, −0.01 eV at +1 and −0.03 eV at 0. DD-RSH-CAM wasn't run in that cell, and its energies at those charges are given the same changes. A still larger cell might move a level by up to as much again, either way.", "As the Fermi level rises through the gap, the defect's charge goes from +4 to +1, then 0. (+4/+1) lies 3.07 eV above the valence-band top and 1.65 eV below the conduction-band bottom. It takes more than one electron at once (negative U), and there the charge +3 lies 0.66 eV higher and +2 lies 0.44 eV higher. (+1/0) lies 3.30 eV above the valence-band top and 1.41 eV below the conduction-band bottom. No negative state was found to be stable in the gap.", "Counting from the valence-band top, the study from r²SCAN+rVV10's energies, in HSE06's gap of 3.3 eV, has (+4/0) at 2.29 eV. That puts (+4/0) 0.97 eV below HSE06's conduction-band bottom.", "At a charge of 0, it has 1 V at 1.96 Å, where O had 1 V at 1.53 Å, and lies 0.3 Å off the site. At a charge of +1, with one unpaired electron and 86% of the atoms' spin on one S and one V, it has 2 V at 2.36 to 2.82 Å and 4 O at 2.84 to 2.87 Å, where O had 2 V at 1.53 to 2.69 Å and 4 O at 2.59 to 2.97 Å, and one V atom has moved 0.7 Å away from the defect's site. At a charge of +4, it has 2 O at 1.53 Å, where O had 1 V at 1.53 Å (of which 1 V is now 2.87 Å away), and lies 1.1 Å off the site, and 2 O atoms have moved 0.8 Å towards the defect's site.", "At a charge of +2 it can rearrange, but the best such structure that was found misses being stable by 0.44 eV where it comes nearest: it has 1 O at 1.57 Å, where O had 1 V at 1.53 Å (of which 1 V is now 2.24 Å away), and lies 0.7 Å off the site, and one O atom has moved 0.8 Å towards the defect's site.", "The defect's own relaxation in DD-RSH-CAM gained 0.57 eV at +4, 0.40 eV at +3, 0.27 eV at +2, 0.64 eV at +1 and 0.04 eV at 0.", "The following capture's numbers are only for information, and aren't settled, since one of its two states isn't counted as stable. At a charge of +1 the defect can capture a hole from the valence-band top, which frees 2.63 eV. The atoms then move, by 7.3 amu^½ Å in mass-weighted distance, and give 3.25 eV to phonons, which is more than that, so it gives off no light. Of that relaxation, 0.29 eV is the correction for the cell's size, mostly for the ions' polarisation beyond it. The motion and its forces are only those within the cell. By the forces that set off that motion, the phonons' mean energy is 47 meV, and so the Huang–Rhys factor is 70. The two states' parabolas cross 0.03 eV up, which is the classical barrier to capture without light. Any error in DD-RSH-CAM's gap passes into these energies. This capture is at the level (+2/+1), 2.63 eV above the valence-band top and 2.08 eV below the conduction-band bottom. That isn't among the levels above, since the state at a charge of +2 misses being stable by 0.44 eV where it comes nearest. In that state, it has 1 O at 1.57 Å, where O had 1 V at 1.53 Å (of which 1 V is now 2.24 Å away), and lies 0.7 Å off the site, and one O atom has moved 0.8 Å towards the defect's site.", "The levels on the other sites are only for information, and are from r²SCAN+rVV10's energies in the first supercell, counted from HSE06's valence-band top. On O1 it costs 0.85 eV more in mid-gap, and has (+4/+3) at 1.35 eV; (+3/0) unsettled at 2.53 eV. On O3 it costs 1.94 eV more in mid-gap, and has (+4/0) at 2.11 eV. So a lower state on another site may have been missed.", "The remaining notes are on the crystal's structure and ground state.", "The crystal's relaxation moved far from the starting structure.", "The crystal lies 13 meV per atom above another structure of this formula, one from our own calculations in space group P4/n."]}, "run_times": {"this_property": ["Our DFT code, r²SCAN DFPT permittivity and Born charges with their ground state (14 atoms, 100 k-points, further k-points of its own for the field's response): 14 s on 16 vCPUs (AMD EPYC).", "Our DFT code, RPA@r²SCAN dielectric matrix at one q-point with its ground state (14 atoms, 4 k-points, 720 empty bands, 150 eV screening cutoff): 15 s on 16 vCPUs (AMD EPYC).", "Our DFT code, DD-RSH-CAM single point (14 atoms, 64 k-points): 62 s on 16 vCPUs (AMD EPYC).", "Our DFT code, DD-RSH-CAM's screened stand-in single point with band energies (14 atoms, 64 k-points, bands at 3 k-points): 1.7 min on 16 vCPUs (AMD EPYC).", "Our DFT code, r²SCAN single point, 2 runs (14 atoms): 8 s (48 k-points) and 14 s (224 k-points) on 4 vCPUs (AMD EPYC).", "Our DFT code, r²SCAN single point with band energies (14 atoms, 48 k-points, bands at 97 k-points): 6 s on 16 vCPUs (AMD EPYC).", "Our DFT code, r²SCAN single point with band energies, 3 runs (14 atoms): from 8 s (48 k-points, bands at 8 k-points) to 13 s (120 k-points, bands at 4 k-points) on 4 vCPUs (AMD EPYC), summing to 31 s.", "Our DFT code, HSE06 single point with band energies (14 atoms, 64 k-points, bands at 3 k-points): 50 s on 16 vCPUs (AMD EPYC).", "Our DFT code, r²SCAN DFPT Γ-point phonons, permittivity and Born charges with their ground state (14 atoms, 100 k-points, further k-points of its own for the field's response): 26 s on 16 vCPUs (AMD EPYC).", "pydefect, finite-size charge corrections, 133 runs: 2 to 17 s each on 4 vCPUs, summing to 8.0 min.", "Its runs, timed or not, include those on the perfect crystal, and the semilocal search for the defect's structures."]}}